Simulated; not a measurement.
{"formula": "Mg2Zr2NiPtZn2", "space_group": "P-4m2", "property": "plasma frequency and Fermi velocity", "method": {"name": "r²SCAN", "program": "The DFT code and BoltzTraP2 26.3.1", "known_error": "In our tests on 28 metals, its plasma frequencies missed the measured ones by 13% in the median and were mostly too high, most of all in the magnets Fe and FeSn, at 1.7 and 2.6 times the measured."}, "notes": ["BoltzTraP2 interpolated the bands from 366 irreducible k-points. The sums over the Fermi surface are at 300 K, without spin–orbit coupling. The plasma frequency is Drude's, unscreened. All electrons are taken to have one mean free path λ, which isn't calculated. Correlations that make electrons heavier are left out."], "structure": {"cell": {"a": 4.542, "c": 6.446}, "sites": [["Mg", "2g", 0, 0.5, 0.247], ["Zr", "2g", 0, 0.5, 0.7581], ["Ni", "1a", 0, 0, 0], ["Pt", "1c", 0.5, 0.5, 0.5], ["Zn", "1b", 0.5, 0.5, 0], ["Zn", "1d", 0, 0, 0.5]], "relaxed_in": "r²SCAN", "starting_structure": "a calculated one from the Open Quantum Materials Database"}, "values": {"plasma_frequency_eV": 3.13, "rms_fermi_velocity_1e5_m_per_s": 3.53, "resistivity_times_mean_free_path_1e-16_ohm_m2": 20.0, "lowest_plasma_frequency_eV": 3.13, "highest_plasma_frequency_eV": 3.14, "resistivity_times_mean_free_path_along_best_axis_1e-16_ohm_m2": 19.1, "resistivity_times_mean_free_path_along_worst_axis_1e-16_ohm_m2": 20.5}, "ground_state": {"method": "r²SCAN", "program": "dft", "energy_above_hull_meV_per_atom": 52, "magnetic_order": "none"}, "notes_on_the_results": {"notes": ["The plasma frequency is 3.13 eV in the ab plane and 3.14 along c, with a root mean square of 3.13. On their own k-mesh, these sums have 0.50 states per eV and atom at the Fermi level.", "The resistivity times λ is 20.5 × 10⁻¹⁶ Ω m² in the ab plane and 19.1 along c, with a harmonic mean of 20.0."]}, "run_times": {"this_property": ["r²SCAN single point with band energies, 2 runs (8 atoms, 360 k-points): 19 s (bands at 63 k-points) and 28 s (bands at 144 k-points) on 4 vCPUs (AMD EPYC).", "r²SCAN single point with band energies, 3 runs (8 atoms, 360 k-points): from 15 s (bands at 366 k-points) to 19 s (bands at 320 k-points) on 16 vCPUs (AMD EPYC), summing to 51 s.", "BoltzTraP2, band interpolation and Boltzmann transport, 3 runs (8 atoms, 6 bands): from 5 s (366 irreducible k-points) to 6 s (144 irreducible k-points) on 4 vCPUs (AMD EPYC), summing to 17 s.", "Together these used 18 vCPU-minutes."]}}